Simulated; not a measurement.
{"formula": "Au2InSb", "space_group": "R-3m", "property": "plasma frequency and Fermi velocity", "method": {"name": "r²SCAN", "program": "The DFT code and BoltzTraP2 26.3.1", "known_error": "In our tests on 28 metals, its plasma frequencies missed the measured ones by 13% in the median and were mostly too high, most of all in the magnets Fe and FeSn, at 1.7 and 2.6 times the measured."}, "notes": ["BoltzTraP2 interpolated the bands from 663 irreducible k-points. The sums over the Fermi surface are at 300 K, without spin–orbit coupling. The plasma frequency is Drude's, unscreened. All electrons are taken to have one mean free path λ, which isn't calculated. Correlations that make electrons heavier are left out."], "values": {"plasma_frequency_eV": 8.42, "rms_fermi_velocity_1e5_m_per_s": 11.7, "resistivity_times_mean_free_path_1e-16_ohm_m2": 8.46, "lowest_plasma_frequency_eV": 8.35, "highest_plasma_frequency_eV": 8.45, "resistivity_times_mean_free_path_along_best_axis_1e-16_ohm_m2": 8.37, "resistivity_times_mean_free_path_along_worst_axis_1e-16_ohm_m2": 8.5}, "structure": {"cell": {"a": 4.107, "c": 18.857}, "sites": [["Au", "6c", 0, 0, 0.2502], ["In", "3a", 0, 0, 0], ["Sb", "3b", 0, 0, 0.5]], "relaxed_in": "r²SCAN", "starting_structure": "a calculated one from the Alexandria database"}, "ground_state": {"method": "r²SCAN", "program": "dft", "energy_above_hull_meV_per_atom": 66, "magnetic_order": "none"}, "notes_on_the_results": {"notes": ["The plasma frequency is 8.45 eV in the ab plane and 8.35 along c, with a root mean square of 8.42. On their own k-mesh, these sums have 0.45 states per eV and atom at the Fermi level.", "The resistivity times λ is 8.50 × 10⁻¹⁶ Ω m² in the ab plane and 8.37 along c, with a harmonic mean of 8.46.", "The remaining notes are on the crystal's structure and ground state.", "The crystal lies 66 meV per atom above another structure of this formula, one built by analogy with a form of Pt₂InSb, in space group P-6m2."]}, "run_times": {"this_property": ["r²SCAN single point with band energies, 4 runs (4 atoms, 500 k-points): from 11 s (bands at 98 k-points) to 16 s (bands at 320 k-points) on 4 vCPUs (Intel Xeon), summing to 56 s.", "r²SCAN single point with band energies (4 atoms, 500 k-points, bands at 663 k-points): 6 s on 16 vCPUs (Intel Xeon).", "BoltzTraP2, band interpolation and Boltzmann transport, 3 runs (4 atoms, 4 bands): from 8 s (98 irreducible k-points) to 10 s (264 irreducible k-points) on 4 vCPUs (AMD EPYC), summing to 27 s.", "Together these used 7.1 vCPU-minutes."]}}